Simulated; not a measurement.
{"formula": "Sc3Ga2Ge3", "space_group": "I4cm", "property": "relaxed structure and formation energy", "method": {"name": "r²SCAN", "program": "dft", "known_error": "On alloys and other crystals with few anions or none in our tests, it missed measured formation enthalpies by 0.05 eV per atom and volumes by 1.5% on average. Its competing phases and elements may have used any of our builds. Put on one zero, their energies agreed within 0.13 meV per atom in nine of ten, but about one magnetic run in fifty ended in another state."}, "notes": ["A learned potential took the relaxation's first steps, and DFT finished it. No distortion of lower symmetry was looked for, except any that an order of spins or orbitals brings, so the crystal may be unstable against one.", "The hull is built from a list of measured and predicted phases of these elements, in the same method. Most of those were relaxed by a learned potential and then loosely by DFT, which in a few left the potential's cell as it was.", "In our tests the cohesive energies of 22 transition metals missed by 0.4 eV per atom on average, and a compound carries its elements' errors in proportion.", "The states at the Fermi level are averaged over about 0.1 eV.", "A label such as Sc1 counts that element's sites, in the structure's order.", "The formation energy is relative to hcp Sc (ferromagnetic in r²SCAN, unlike the real metal; the moments lower that metal by about 40 meV per Sc atom), α-Ga and diamond Ge.", "Our list of phases has no other structure of this formula, so none was compared."], "structure": {"cell": {"a": 7.483, "c": 10.403}, "sites": [["Sc", "4a", 0, 0, 0], ["Sc", "8c", 0.1594, 0.6594, 0.2344], ["Ga", "8c", 0.1404, 0.6404, 0.918], ["Ge", "4a", 0, 0, 0.2509], ["Ge", "8c", 0.1499, 0.6499, 0.5511]], "relaxed_in": "r²SCAN", "before_relaxation": {"source": "a calculated one, made by putting other elements into a structure from the Materials Project or the Crystallography Open Database and relaxing it with the learned potential PET-OMat", "space_group": "I4cm", "cell": {"a": 7.506, "c": 10.528}, "sites": [["Sc", "4a", 0, 0, 0], ["Sc", "8c", 0.159, 0.659, 0.2327], ["Ga", "8c", 0.1409, 0.6409, 0.9133], ["Ge", "4a", 0, 0, 0.2503], ["Ge", "8c", 0.148, 0.648, 0.5528]]}}, "values": {"formation_energy_eV_per_atom": -0.658, "energy_above_hull_meV_per_atom": 35, "cohesive_energy_eV_per_atom": 4.33, "band_gap_eV": 0.0, "states_at_fermi_level_per_eV_per_atom": 0.45, "unenhanced_sommerfeld_coefficient_mJ_per_K2_per_mol_of_atoms": 1.05, "density_g_per_cm3": 5.61, "volume_Å3_per_atom": 18.21, "magnetic_order": "none", "dimensions_of_bonding": 3, "is_polar": true, "nearest_neighbours_Å": {"Ga–Ge": 2.58, "Sc–Ge": 2.59}, "neighbours": {"Sc1": "6 Ge (1 at 2.59, 1 at 2.61 and 4 at 2.90 Å) and 4 Ga at 3.01 Å", "Sc2": "6 Ge at 2.78 to 3.30 Å, 4 Ga (1 at 2.85, 2 at 2.95 and 1 at 3.30 Å) and 1 Sc at 3.37 Å", "Ga": "3 Ge (2 at 2.58 and 1 at 2.62 Å), 5 Sc (1 at 2.85, 2 at 2.95 and 2 at 3.01 Å) and 1 Ga at 2.97 Å", "Ge1": "6 Sc (1 at 2.59, 1 at 2.61 and 4 at 2.82 Å) [octahedron, angles 86 to 94°]", "Ge2": "3 Ga (2 at 2.58 and 1 at 2.62 Å) and 5 Sc (1 at 2.78, 2 at 2.90 and 2 at 3.00 Å)"}, "shortest_distances_of_other_pairs_Å": {"Ge–Ge": 3.17}, "lowest_mixture_of_other_formulas": [{"formula": "ScGe", "space_group": "Cmcm", "share_of_atoms": 0.583, "formation_energy_eV_per_atom": -0.895, "structure_is_from": "the Materials Project"}, {"formula": "ScGa3", "space_group": "Pm-3m", "share_of_atoms": 0.333, "formation_energy_eV_per_atom": -0.513, "structure_is_from": "the Materials Project"}, {"formula": "Ge", "share_of_atoms": 0.083}], "energy_above_that_mixture_meV_per_atom": 35}, "notes_on_the_results": {"notes": ["No lower state came from starting with parallel or opposed spins."]}, "run_times": {"relaxation_and_ground_state": ["The learned potential PET-MAD, first guess at the structure, which DFT may not use (16 atoms): 10 s on 4 vCPUs (Intel Xeon).", "r²SCAN single point, 12 runs: from 13 s (16 atoms, 3×3×3 k-mesh, spin-polarised) to 95 s (32 atoms, 64 k-points, spin-polarised, light settings) on 4 vCPUs, summing to 9.2 min.", "r²SCAN relaxation (16 atoms, 5×5×5 k-mesh, 5 steps): 28 s on 4 vCPUs (Intel Xeon 6975P-C).", "r²SCAN single point with band energies (16 atoms, 192 k-points, bands at 94 k-points): 42 s on 4 vCPUs (AMD EPYC 9R45).", "Together these used 42 vCPU-minutes."]}}